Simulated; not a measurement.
{"formula": "Sr2CdAsP", "space_group": "Cmc2_1", "property": "spin–orbit splittings at the band edges", "method": {"name": "r²SCAN with spin–orbit coupling", "program": "dft", "known_error": "In our tests on 11 semiconductors with no atom heavier than tellurium, r²SCAN's split-off energies were typically 5% under the measured ones (in Carrier and Wei, arXiv:cond-mat/0403409), while its gaps are usually too narrow, and its spin splittings have had only one test against measurement (Sakano et al., arXiv:1205.3005)."}, "notes": ["The bands, and so the gap, were made self-consistent with spin–orbit coupling, with no atom moved.", "The remaining notes are on the crystal's structure and ground state.", "The gap in r²SCAN+rVV10 is typically 20 to 30% too narrow, by our tests."], "values": {"r²SCAN_gap_without_the_coupling_eV": 1.21, "r²SCAN_gap_with_the_coupling_eV": 1.19, "valence_top_at": "Γ", "conduction_bottom_at": "Γ", "valence_split_off_energy_eV": 0.13, "valence_spin_splitting_meV": 0, "valence_spin_splitting_coefficient_α_eV_Å": 0.09, "conduction_spin_splitting_meV": 0, "conduction_spin_splitting_coefficient_α_eV_Å": "under 0.05"}, "structure": {"cell": {"a": 4.4, "b": 16.842, "c": 7.427}, "sites": [["Sr", "4a", 0, 0.0334, 0], ["Sr", "4a", 0, 0.1997, 0.3303], ["Cd", "4a", 0, 0.4048, 0.1528], ["As", "4a", 0, 0.1759, 0.749], ["P", "4a", 0, 0.4399, 0.7946]], "relaxed_in": "r²SCAN+rVV10", "starting_structure": "a calculated one from the Open Quantum Materials Database"}, "ground_state": {"method": "r²SCAN+rVV10", "program": "dft", "energy_above_hull_meV_per_atom": 7, "magnetic_order": "none"}, "notes_on_the_results": {"notes": ["Without the coupling, the valence edge at Γ has three levels within 175 meV. With it, the second pair of levels there lies 126 meV lower than the first, and the third 239 meV lower. That fits one threefold level which the crystal field has split, with a split-off energy of 132 meV, though the levels' orbitals weren't examined.", "Without the coupling, the conduction edge isn't a threefold level that lies clear of the other bands, so it gets no split-off energy.", "Spins at the valence edge: the band's two branches lie within 1 meV of each other. Near Γ they part by 2αk, with a linear coefficient α of 0.09 eV Å along [1 0 0], under 0.05 along [0 1 0], and next to nothing at right angles to both. The spins turn the opposite way to k as k goes round the point, in Dresselhaus's pattern. Their component along any one axis makes up at most 84% of their squared length, with each direction of k weighted by its splitting squared. Rashba's pattern makes up 13% of the spins' squared length, with the same weights.", "Spins at the conduction edge: the band's two branches lie within 1 meV of each other. Near Γ they have no splitting that is linear in k, or one with a coefficient under 0.05 eV Å. The fit gives about 0.031, which is too small to be resolved here."]}, "run_times": {"this_property": ["r²SCAN single point, 2 runs (10 atoms): 14 s (40 k-points) and 31 s (160 k-points) on 4 vCPUs (Intel Xeon).", "r²SCAN single point with band energies, 2 runs (10 atoms, 40 k-points): 18 s (bands at 4 k-points) and 39 s (bands at 62 k-points) on 4 vCPUs (Intel Xeon).", "r²SCAN+SOC single point with band energies (10 atoms, 40 k-points, with a search for the band edges over many further k-points): 42 s on 16 vCPUs (Intel Xeon).", "Together these used 18 vCPU-minutes."]}}